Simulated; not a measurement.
{"formula": "PaPdP2", "space_group": "I4/mmm", "property": "plasma frequency and Fermi velocity", "method": {"name": "r²SCAN", "program": "The DFT code and BoltzTraP2 26.3.1", "known_error": "In our tests on 28 metals, its plasma frequencies missed the measured ones by 13% in the median and were mostly too high, most of all in the magnets Fe and FeSn, at 1.7 and 2.6 times the measured."}, "notes": ["BoltzTraP2 interpolated the bands from 2436 irreducible k-points. The sums over the Fermi surface are at 300 K, without spin–orbit coupling. The plasma frequency is Drude's, unscreened. All electrons are taken to have one mean free path λ, which isn't calculated. Correlations that make electrons heavier are left out.", "In reality an actinide's 5f bands are much changed by spin–orbit coupling and by correlation, which are left out, so these figures are only a rough guide wherever those bands reach the Fermi level.", "The remaining notes are on the crystal's structure and ground state.", "Few compounds of Pa have been made, so a missing competing phase is likelier than usual.", "DFT can miss strong correlation in the 5f bands of protactinium, so the real states at the Fermi level may be quite different."], "values": {"plasma_frequency_eV": 2.68, "rms_fermi_velocity_1e5_m_per_s": 4.04, "resistivity_times_mean_free_path_1e-16_ohm_m2": 29.0, "lowest_plasma_frequency_eV": 0.92, "highest_plasma_frequency_eV": 3.22, "resistivity_times_mean_free_path_along_best_axis_1e-16_ohm_m2": 20.3, "resistivity_times_mean_free_path_along_worst_axis_1e-16_ohm_m2": 202}, "structure": {"cell": {"a": 3.9, "c": 18.463}, "sites": [["Pa", "4e", 0, 0, 0.1115], ["Pd", "4d", 0, 0.5, 0.25], ["P", "4c", 0, 0.5, 0], ["P", "4e", 0, 0, 0.3403]], "relaxed_in": "r²SCAN", "starting_structure": "a calculated one from the Alexandria database"}, "ground_state": {"method": "r²SCAN", "program": "dft", "energy_above_hull_meV_per_atom": 0, "magnetic_order": "none"}, "notes_on_the_results": {"notes": ["The plasma frequency is 3.22 eV in the ab plane and 0.92 along c, with a root mean square of 2.68. On their own k-mesh, these sums have 0.30 states per eV and atom at the Fermi level.", "The resistivity times λ is 20.3 × 10⁻¹⁶ Ω m² in the ab plane and 202 along c, with a harmonic mean of 29.0."]}, "run_times": {"this_property": ["r²SCAN single point with band energies, 2 runs (8 atoms, 400 k-points): 22 s (bands at 65 k-points) and 30 s (bands at 157 k-points) on 4 vCPUs (Intel Xeon).", "r²SCAN single point with band energies, 8 runs (8 atoms, 400 k-points): from 12 s (bands at 320 k-points) to 33 s (bands at 1,218 k-points) on 16 vCPUs (Intel Xeon), summing to 2.4 min.", "BoltzTraP2, band interpolation and Boltzmann transport, 5 runs (8 atoms, 5 bands): from 3 s (65 irreducible k-points) to 39 s (2,436 irreducible k-points) on 4 vCPUs (Intel Xeon), summing to 57 s.", "Together these used 46 vCPU-minutes."]}}